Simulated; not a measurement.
{"series": "cyclo[C(CH)CCHCHCH]* → cyclo[C(CH)CCCHCH]* + H*, on the clean faces of conductors", "what_changes": "the face", "about": "These values are gathered from the members' own records, and the series may have further members that aren't given here. A pair of members is compared in the methods that have both. The methods disagree on it if two put it in opposite orders, each by more than any stated margin, and it's otherwise too close to tell if one is within that margin. Signs are counted likewise. A percentage is null where the mean size is within the margin. Agreement between methods doesn't show that they're right.", "quantities": [{"quantity": "the reaction's energy, in eV", "methods_and_checks": ["Plane-wave PAW DFT. rev-vdW-DF2 made the structures and vibrations, from starts that learned potentials proposed, and r²SCAN+rVV10, optB88-vdW and RPBE are single points on those structures. optB88-vdW is close kin to rev-vdW-DF2, so their agreement shows little, and RPBE has no dispersion, so it binds large fragments too weakly. A star marks what is adsorbed. Each fragment is alone in its cell on a clean face, where a film that grows is crowded and rough. Energies are electronic, with no zero-point energy unless they say so. Against 9 binding energies of H, O and small molecules on Ru, Rh and Ir, derived from measurements, the mean absolute error was 0.33 eV (29% of the mean size) in rev-vdW-DF2, 0.49 (43%) in r²SCAN+rVV10, 0.33 (29%) in optB88-vdW and 0.29 (25%) in RPBE. In rev-vdW-DF2, all of them were too strong. RPBE's error is mostly that of NH₃ and two alkanes, which it binds too weakly or not at all. In rev-vdW-DF2, 7 differences between them of over 0.2 eV (0.61 on average) were 25% off, and 100% had the right sign. So rev-vdW-DF2 missed our pass mark (0.2 eV and 25%, with differences under 50% off and 85% right in sign). Trends between faces are barely tested. No measured case had a halogen, a precursor or a large ligand, or was on Mo or a compound."], "members": [{"member": "IrSi(011)", "rev-vdW-DF2": 0.14, "r²SCAN+rVV10": 0.08, "optB88-vdW": 0.17, "RPBE": 0.32}, {"member": "Ni₂Al₃(10-11)", "rev-vdW-DF2": 0.02, "r²SCAN+rVV10": 0.04, "optB88-vdW": 0.0, "RPBE": 0.13}, {"member": "PtSi(011)", "rev-vdW-DF2": 0.51, "r²SCAN+rVV10": 0.5, "optB88-vdW": 0.59, "RPBE": 1.01}], "agreement": {"margin": 0.05, "all methods but RPBE": {"on_each_member's_sign": {"agree": 2, "disagree": 0, "too_close_to_tell": 1}, "on_each_pair's_order": {"agree": 2, "disagree": 0, "too_close_to_tell": 1}}, "all methods": {"on_each_member's_sign": {"agree": 2, "disagree": 0, "too_close_to_tell": 1}, "on_each_pair's_order": {"agree": 2, "disagree": 0, "too_close_to_tell": 1}}, "r²SCAN+rVV10 against rev-vdW-DF2": {"on_each_member's_sign": {"agree": 2, "disagree": 0, "too_close_to_tell": 1}, "on_each_pair's_order": {"agree": 2, "disagree": 0, "too_close_to_tell": 1}, "mean_difference": -0.0167, "mean_absolute_difference_as_percent_of_the_mean_size": 13.4, "mean_absolute_difference_in_changes_between_members_as_percent_of_their_mean_size": 16.3}, "optB88-vdW against rev-vdW-DF2": {"on_each_member's_sign": {"agree": 2, "disagree": 0, "too_close_to_tell": 1}, "on_each_pair's_order": {"agree": 3, "disagree": 0}, "mean_difference": 0.03, "mean_absolute_difference_as_percent_of_the_mean_size": 19.4, "mean_absolute_difference_in_changes_between_members_as_percent_of_their_mean_size": 20.4}, "RPBE against rev-vdW-DF2": {"on_each_member's_sign": {"agree": 2, "disagree": 0, "too_close_to_tell": 1}, "on_each_pair's_order": {"agree": 3, "disagree": 0}, "mean_difference": 0.263, "mean_absolute_difference_as_percent_of_the_mean_size": 117.9, "mean_absolute_difference_in_changes_between_members_as_percent_of_their_mean_size": 79.6}}}, {"quantity": "the barrier, as the rise from the reactants to the highest of them, the top and the products, in eV", "methods_and_checks": ["Plane-wave PAW DFT. rev-vdW-DF2 made the structures and vibrations, from starts that learned potentials proposed, and r²SCAN+rVV10, optB88-vdW and RPBE are single points on those structures. optB88-vdW is close kin to rev-vdW-DF2, so their agreement shows little, and RPBE has no dispersion, so it binds large fragments too weakly. A star marks what is adsorbed. Each fragment is alone in its cell on a clean face, where a film that grows is crowded and rough. Energies are electronic, with no zero-point energy unless they say so. Against 15 barriers of small molecules on Ru, Rh, Ir and NiAl, derived from measurements (three are those of functionals that match molecular beams, one of them RPBE), the mean absolute error was 0.41 eV (46% of the mean size) in rev-vdW-DF2, 0.50 (55%) in r²SCAN+rVV10, 0.35 (39%) in optB88-vdW and 0.16 (18%) in RPBE. On average rev-vdW-DF2 put the 7 from the gas 0.56 eV (77%) too low, the 5 splittings on the surface 0.29 eV (31%) too low and the 3 recombinations 0.28 eV (22%) too high. In rev-vdW-DF2, 29 differences between them of over 0.2 eV (0.87 on average) were 58% off, and 86% had the right sign. So rev-vdW-DF2 missed our pass mark (0.2 eV and 25%, with differences under 50% off and 85% right in sign). RPBE met it. Trends between faces are barely tested. No measured case had a halogen, a precursor or a large ligand, or was on Mo or a silicide."], "members": [{"member": "IrSi(011)", "rev-vdW-DF2": 1.22, "r²SCAN+rVV10": 1.4, "optB88-vdW": 1.2, "RPBE": 1.36}, {"member": "Ni₂Al₃(10-11)", "rev-vdW-DF2": 1.27, "r²SCAN+rVV10": 1.41, "optB88-vdW": 1.28, "RPBE": 1.36}, {"member": "PtSi(011)", "rev-vdW-DF2": 2.08, "r²SCAN+rVV10": 2.36, "optB88-vdW": 2.22, "RPBE": 2.67}], "agreement": {"margin": 0.05, "all methods but RPBE": {"on_each_member's_sign": {"agree": 3, "disagree": 0}, "on_each_pair's_order": {"agree": 2, "disagree": 0, "too_close_to_tell": 1}}, "all methods": {"on_each_member's_sign": {"agree": 3, "disagree": 0}, "on_each_pair's_order": {"agree": 2, "disagree": 0, "too_close_to_tell": 1}}, "r²SCAN+rVV10 against rev-vdW-DF2": {"on_each_member's_sign": {"agree": 3, "disagree": 0}, "on_each_pair's_order": {"agree": 2, "disagree": 0, "too_close_to_tell": 1}, "mean_difference": 0.2, "mean_absolute_difference_as_percent_of_the_mean_size": 13.1, "mean_absolute_difference_in_changes_between_members_as_percent_of_their_mean_size": 16.3}, "optB88-vdW against rev-vdW-DF2": {"on_each_member's_sign": {"agree": 3, "disagree": 0}, "on_each_pair's_order": {"agree": 2, "disagree": 0, "too_close_to_tell": 1}, "mean_difference": 0.0433, "mean_absolute_difference_as_percent_of_the_mean_size": 3.7, "mean_absolute_difference_in_changes_between_members_as_percent_of_their_mean_size": 18.6}, "RPBE against rev-vdW-DF2": {"on_each_member's_sign": {"agree": 3, "disagree": 0}, "on_each_pair's_order": {"agree": 2, "disagree": 0, "too_close_to_tell": 1}, "mean_difference": 0.273, "mean_absolute_difference_as_percent_of_the_mean_size": 17.9, "mean_absolute_difference_in_changes_between_members_as_percent_of_their_mean_size": 58.1}}}]}